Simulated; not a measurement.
{"formula": "SrBi(CO3)2", "space_group": "C2/c", "property": "plasma frequency and Fermi velocity", "method": {"name": "r²SCAN", "program": "The DFT code and BoltzTraP2 26.3.1", "known_error": "In our tests on 28 metals, its plasma frequencies missed the measured ones by 13% in the median and were mostly too high, most of all in the magnets Fe and FeSn, at 1.7 and 2.6 times the measured."}, "caution": "Some of these results are doubtful; see the notes after them.", "values": {"plasma_frequency_eV": null, "rms_fermi_velocity_1e5_m_per_s": null, "resistivity_times_mean_free_path_1e-16_ohm_m2": null}, "structure": {"cell": {"a": 9.516, "b": 8.844, "c": 6.722, "beta": 107.8}, "sites": [["Sr", "4e", 0, 0.0764, 0.25], ["Bi", "4e", 0, 0.5336, 0.25], ["C", "8f", 0.2247, 0.1264, 0.6613], ["O", "8f", 0.1028, 0.1926, 0.6406], ["O", "8f", 0.1477, 0.3138, 0.2567], ["O", "8f", 0.221, -0.0127, 0.5952]], "relaxed_in": "r²SCAN", "starting_structure": "a calculated one from the Alexandria database"}, "ground_state": {"method": "r²SCAN", "program": "dft", "energy_above_hull_meV_per_atom": 87, "magnetic_order": "none"}, "notes_on_the_results": {"notes": ["The sums over the Fermi surface are at 300 K, without spin–orbit coupling. The plasma frequency is Drude's, unscreened. All electrons are taken to have one mean free path λ, which isn't calculated. Correlations that make electrons heavier are left out. The figures below failed a check, so they are only a guide, and aren't given as values.", "The plasma frequency is 3.71 eV along c, 0.66 normal to the bc plane and 0.26 along b, with a root mean square of 2.18. The root-mean-square velocity is 9.59 × 10⁵ m/s. On their own k-mesh, these sums have 0.027 states per eV and atom at the Fermi level.", "The resistivity times λ is 38.5 × 10⁻¹⁶ Ω m² along c, 700 normal to the bc plane and 4200 along b, with a harmonic mean of 109. A product of over 999 isn't given as a value, since it is only rough, and the k-mesh's noise can make it far too low.", "These figures aren't settled: between the two densest k-meshes that were used, the lowest, the middle and the highest plasma frequency differ by 0.01, 0.13 and 0.43 eV, and their root mean square by 10%.", "These figures fail our check of the slopes at some points, where the interpolated ones are about 12% too shallow.", "The remaining notes are on the crystal's structure and ground state.", "The ground state's bands, in r²SCAN, touch or overlap only slightly, and that functional can close a real gap."]}, "run_times": {"this_property": ["r²SCAN single point with band energies, 20 runs (20 atoms, 192 k-points): from 15 s (bands at 88 k-points) to 62 s (bands at 1,658 k-points) on 16 vCPUs (AMD EPYC), summing to 13 min.", "BoltzTraP2, band interpolation and Boltzmann transport, 4 runs (20 atoms, 2 bands): from 2 s (88 irreducible k-points) to 11 s (1,628 irreducible k-points) on 4 vCPUs (AMD EPYC), summing to 18 s.", "BoltzTraP2, band interpolation and Boltzmann transport, 2 runs (20 atoms, 2 bands): 50 s (4,667 irreducible k-points) and 12 min (13,266 irreducible k-points) on 32 vCPUs.", "Together these used 10 vCPU-hours."]}}